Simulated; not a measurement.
{"formula": "CaCuIrO5", "space_group": "P1", "property": "phonon spectrum", "method": {"name": "harmonic phonons by finite displacements in r²SCAN", "program": "The DFT code for the forces and phonopy 4.13 for the dynamical matrices, with our own scripts for the force constants, their interpolation and the sums", "known_error": "In our tests on crystals that r²SCAN makes magnetic metals, the highest optical frequency at Γ, without any longitudinal shift, was typically 4% from the measured one and at worst 19% (12 crystals), but it gave a stable ferromagnet (hcp Co) a large imaginary mode in two programs. Those tests had phonopy's usual interpolation, and not this one, which hasn't been tested against measurement. It's least sure for the softest sound waves, which it can make too stiff or too soft, and so for the displacements, above all in layers, chains or molecules."}, "notes": ["The force constants are from frozen waves at 8 distinct wavevectors, on a superlattice that is at least 10 Å across.", "The electrons are smeared by 0.15 eV, which weakens any anomaly that comes from the Fermi surface.", "The sums over the modes are given whether or not the crystal survives to each temperature, and leave out anharmonicity, thermal expansion, the electrons' part and the spins' part.", "The forces are those of its calculated ferrimagnetic order at 0 K.", "The k-points can move a metal's low modes far: in our tests a denser mesh raised one by half in one metal, and made a large imaginary one real in another.", "The spectrum is that of this magnetic state, and weak moments that the real metal lacks could hide an instability.", "An instability that the Fermi surface causes between the calculated wavevectors could be missed, as could a weak one to a uniform strain.", "The Debye temperature is that of a Debye spectrum with the same mean frequency, and can lie far from the usual one, which rests on the sound waves.", "Wavevectors q are in the reciprocal axes of the conventional cell.", "The values leave out spin–orbit coupling.", "The remaining notes are on the crystal's structure and ground state.", "r²SCAN binds monovalent Cu in oxides too weakly against divalent Cu and the metal, by about 0.1 eV for each Cu atom in our test against measurement. So it makes Cu₂O unstable against CuO and Cu, though the real one is stable.", "Without a U, r²SCAN can turn an insulating oxide or halide with moments into a metal.", "The magnetic orders were compared without spin–orbit coupling, which is strong on Ir, and can change which is lowest.", "r²SCAN can give a metal moments that are too large, or that the real one lacks, and can choose the wrong order."], "caution": "Some of these results are doubtful; see the notes after them.", "values": {"has_imaginary_modes": false, "highest_frequency_cm-1": 729, "optical_frequencies_at_gamma_cm-1": [70, 91, 98, 107, 124, 132, 147, 158, 178, 180, 188, 198, 209, 218, 221, 239, 245, 252, 273, 278, 298, 299, 309, 347, 351, 354, 388, 404, 419, 436, 449, 458, 476, 496, 505, 534, 554, 616, 626, 642, 651, 663, 688, 696, 725], "frequencies_at_zone_boundary_cm-1": {"q = (0, 1/2, 0)": [36, 60, 69, 94, 103, 109, 112, 118, 133, 144, 166, 168, 182, 193, 196, 204, 213, 237, 245, 256, 257, 266, 283, 287, 296, 318, 323, 355, 362, 391, 406, 416, 446, 450, 457, 475, 507, 523, 531, 561, 620, 627, 647, 647, 675, 682, 704, 727], "q = (0, 1/2, 1/2)": [40, 56, 81, 84, 101, 119, 128, 138, 141, 151, 154, 166, 174, 175, 192, 204, 225, 229, 245, 248, 251, 264, 279, 284, 305, 314, 330, 357, 362, 385, 406, 428, 442, 455, 460, 473, 486, 522, 530, 561, 622, 625, 638, 662, 685, 689, 705, 708], "q = (0, 0, 1/2)": [42, 60, 71, 75, 106, 115, 126, 130, 138, 144, 151, 164, 180, 181, 200, 202, 206, 216, 240, 255, 258, 269, 280, 290, 302, 310, 320, 354, 364, 379, 406, 420, 436, 451, 458, 472, 489, 503, 533, 559, 614, 624, 649, 660, 662, 686, 704, 716], "q = (1/2, 0, 0)": [47, 70, 86, 105, 106, 113, 115, 124, 131, 146, 150, 155, 169, 189, 196, 213, 214, 225, 238, 244, 247, 278, 293, 299, 302, 317, 323, 341, 348, 390, 412, 418, 445, 452, 471, 477, 498, 528, 562, 591, 605, 613, 639, 646, 666, 683, 697, 725], "q = (1/2, 1/2, 0)": [49, 69, 88, 91, 107, 110, 126, 128, 134, 151, 162, 171, 174, 194, 202, 213, 224, 225, 234, 243, 255, 272, 276, 288, 311, 326, 339, 344, 353, 390, 416, 429, 440, 451, 460, 476, 507, 535, 559, 596, 602, 614, 644, 651, 662, 684, 694, 729], "q = (1/2, 0, 1/2)": [62, 70, 88, 103, 108, 113, 118, 128, 133, 147, 153, 159, 183, 186, 193, 206, 217, 225, 238, 242, 248, 262, 288, 295, 304, 317, 323, 332, 364, 390, 413, 433, 447, 450, 459, 472, 489, 525, 562, 597, 604, 612, 647, 649, 666, 681, 705, 716], "q = (1/2, 1/2, 1/2)": [69, 77, 89, 98, 106, 116, 120, 129, 142, 153, 167, 170, 187, 191, 197, 200, 223, 235, 244, 248, 258, 259, 279, 289, 298, 309, 315, 337, 374, 393, 415, 431, 442, 454, 460, 477, 512, 516, 555, 596, 602, 617, 641, 652, 676, 682, 702, 713]}, "dispersion_cm-1": {"(ζ, 0, 0)": {"ζ = 0": [0, 0, 0, 70, 91, 98, 107, 124, 132, 147, 158, 178, 180, 188, 198, 209, 218, 221, 239, 245, 252, 273, 278, 298, 299, 309, 347, 351, 354, 388, 404, 419, 436, 449, 458, 476, 496, 505, 534, 554, 616, 626, 642, 651, 663, 688, 696, 725], "ζ = 1/4*": [36, 49, 72, 89, 97, 107, 116, 120, 132, 147, 153, 163, 181, 189, 201, 203, 210, 219, 236, 246, 265, 274, 284, 296, 300, 315, 332, 343, 358, 387, 411, 419, 436, 451, 468, 475, 497, 517, 548, 567, 611, 625, 640, 648, 663, 687, 696, 725], "ζ = 1/2": [47, 70, 86, 105, 106, 113, 115, 124, 131, 146, 150, 155, 169, 189, 196, 213, 214, 225, 238, 244, 247, 278, 293, 299, 302, 317, 323, 341, 348, 390, 412, 418, 445, 452, 471, 477, 498, 528, 562, 591, 605, 613, 639, 646, 666, 683, 697, 725]}, "(0, ζ, 0)": {"ζ = 0": [0, 0, 0, 70, 91, 98, 107, 124, 132, 147, 158, 178, 180, 188, 198, 209, 218, 221, 239, 245, 252, 273, 278, 298, 299, 309, 347, 351, 354, 388, 404, 419, 436, 449, 458, 476, 496, 505, 534, 554, 616, 626, 642, 651, 663, 688, 696, 725], "ζ = 1/4*": [32, 42, 57, 78, 95, 106, 116, 124, 132, 142, 162, 170, 180, 185, 197, 213, 215, 226, 239, 246, 266, 271, 283, 292, 299, 308, 336, 354, 358, 388, 406, 417, 441, 449, 457, 475, 504, 514, 532, 558, 615, 634, 641, 649, 665, 688, 700, 726], "ζ = 1/2": [36, 60, 69, 94, 103, 109, 112, 118, 133, 144, 166, 168, 182, 193, 196, 204, 213, 237, 245, 256, 257, 266, 283, 287, 296, 318, 323, 355, 362, 391, 406, 416, 446, 450, 457, 475, 507, 523, 531, 561, 620, 627, 647, 647, 675, 682, 704, 727]}, "(0, 0, ζ)": {"ζ = 0": [0, 0, 0, 70, 91, 98, 107, 124, 132, 147, 158, 178, 180, 188, 198, 209, 218, 221, 239, 245, 252, 273, 278, 298, 299, 309, 347, 351, 354, 388, 404, 419, 436, 449, 458, 476, 496, 505, 534, 554, 616, 626, 642, 651, 663, 688, 696, 725], "ζ = 1/4*": [31, 36, 70, 75, 88, 97, 119, 125, 132, 143, 163, 168, 181, 188, 198, 206, 212, 215, 239, 249, 255, 273, 286, 291, 299, 312, 325, 355, 361, 384, 405, 421, 434, 449, 459, 476, 492, 504, 533, 556, 614, 627, 644, 656, 662, 687, 700, 721], "ζ = 1/2": [42, 60, 71, 75, 106, 115, 126, 130, 138, 144, 151, 164, 180, 181, 200, 202, 206, 216, 240, 255, 258, 269, 280, 290, 302, 310, 320, 354, 364, 379, 406, 420, 436, 451, 458, 472, 489, 503, 533, 559, 614, 624, 649, 660, 662, 686, 704, 716]}}, "density_of_states": {"bin_width_cm-1": 40, "percent_of_modes": [0, 5, 8, 9, 9, 8, 8, 8, 5, 4, 5, 7, 3, 3, 2, 5, 6, 5, 1]}, "mean_frequency_cm-1": 339, "mean_frequency_by_element_cm-1": {"Ca": 194, "Cu": 192, "Ir": 190, "O": 428}, "debye_temperature_of_the_mean_frequency_K": 651, "widest_gap_cm-1": 11, "branch_groups": [{"branches": 30, "range_cm-1": [0, 393], "kinetic_energy_percent": {"O": 44, "Ca": 20, "Cu": 18, "Ir": 18}}, {"branches": 18, "range_cm-1": [404, 729], "kinetic_energy_percent": {"O": 94}}], "zero_point_energy_meV_per_atom": 63.1, "vibrational_free_energy_meV_per_atom": {"50 K": 63, "100 K": 61, "200 K": 51, "298 K": 33, "600 K": -59, "1000 K": -236}, "vibrational_entropy_J_per_K_mol_atoms": {"50 K": 1.6, "100 K": 5.6, "200 K": 14.0, "298 K": 21.0, "600 K": 36.1, "1000 K": 48.3}, "isochoric_heat_capacity_J_per_K_mol_atoms": {"50 K": 3.4, "100 K": 8.5, "200 K": 15.7, "298 K": 19.5, "600 K": 23.3, "1000 K": 24.3}, "isochoric_specific_heat_at_298_K_J_per_g_K": 0.414, "mean_on_site_force_constant_N_per_m": {"Ca": 102, "Cu": 193, "Ir": 639, "O": 204}, "rms_displacement_along_one_axis_at_298_K_Å": {"Ca": 0.094, "Cu": 0.094, "Ir": 0.065, "O": 0.095}, "rms_displacement_along_one_axis_at_0_K_Å": {"Ca": 0.051, "Cu": 0.044, "Ir": 0.027, "O": 0.058}, "rms_displacement_by_axis_at_298_K_Å": {"Ca": {"a": 0.084, "b": 0.088, "c": 0.109}, "Cu": {"a": 0.09, "b": 0.08, "c": 0.081}, "Ir": {"a": 0.064, "b": 0.067, "c": 0.06}, "O": {"a": 0.088, "b": 0.093, "c": 0.096}}}, "structure": {"cell": {"a": 5.37, "b": 5.774, "c": 7.181, "alpha": 106.41, "beta": 97.24, "gamma": 111.82}, "sites": [["Ca", "1a", 0, 0, 0], ["Ca", "1a", 0.2986, 0.6308, 0.5906], ["Cu", "1a", 0.3047, 0.6071, 0.0549], ["Cu", "1a", 0.9698, 0.003, 0.5239], ["Ir", "1a", 0.6468, 0.3135, 0.2953], ["Ir", "1a", 0.647, 0.3192, 0.7977], ["O", "1a", 0.0298, 0.5612, 0.8288], ["O", "1a", 0.2718, 0.0811, 0.7643], ["O", "1a", 0.3598, 0.9724, 0.1913], ["O", "1a", 0.3847, 0.4572, 0.2328], ["O", "1a", 0.5317, 0.3552, 0.5455], ["O", "1a", 0.5811, 0.6252, 0.9144], ["O", "1a", 0.7168, 0.01, 0.6814], ["O", "1a", 0.7693, 0.2777, 0.0479], ["O", "1a", 0.9186, 0.183, 0.3624], ["O", "1a", 0.9366, 0.6591, 0.4049]], "relaxed_in": "r²SCAN", "starting_structure": "a calculated one from the Alexandria database"}, "ground_state": {"method": "r²SCAN", "program": "dft", "energy_above_hull_meV_per_atom": 66, "magnetic_order": "ferrimagnetic", "kind_of_order_is_decided_in_this_method": false}, "notes_on_the_results": {"notes": ["For the interpolation, each force constant is shared among its pair's periodic images, with weights that fall as the seventh power of their distance, and the shares are then adjusted to meet Born and Huang's conditions of rotational invariance and zero stress. That leaves the modes at the superlattice's own wavevectors as they were calculated.", "The zone's boundary is listed only where a wave doubles the cell. The softest mode there has 51% of its kinetic energy on Ir, 31% on Cu and 15% on O. Cu moves furthest.", "It's calculated as a metal, without LO–TO splitting, so if the real crystal has a gap, the top of each band of modes may be too low.", "The dispersion's lines are in the reciprocal axes of the conventional cell, and run from Γ up to the wave that doubles the primitive cell. A point with * is interpolated, which is least sure for the lowest branches, and can make a real mode imaginary, or an imaginary one real.", "The remaining notes are on the crystal's structure and ground state.", "The crystal's relaxation began in space group C2/c with 16 atoms in the primitive cell, and didn't keep that symmetry.", "The magnetic order is undecided, since the lowest states are too close to rank with confidence.", "Against the structure on which the magnetic orders were first compared, the lowest one's relaxation strains the crystal by up to 6.2% and shifts atoms by up to 0.39 Å."]}, "run_times": {"this_property": ["r²SCAN single point, 433 runs (spin-polarised): from 21 s (16 atoms, 256 k-points) to 5.5 min (32 atoms, 128 k-points) on 16 vCPUs, summing to 16 h.", "phonopy, phonon spectrum and thermal properties from given force constants (16 atoms): 3 s on 4 vCPUs (AMD EPYC).", "phonopy, phonon spectrum and thermal properties from given force constants (16 atoms): 8 s on 1 vCPU (Intel Xeon).", "phonopy, phonon density of states from given force constants (16 atoms): 3 s on 1 vCPU (Intel Xeon).", "phonopy, phonon dispersion from given force constants (16 atoms): 1 s on 1 vCPU (Intel Xeon).", "Together these used 255 vCPU-hours."]}}